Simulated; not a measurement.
{"formula": "Ca5Ge2P", "space_group": "I4/mcm", "property": "electric field gradients and quadrupole couplings", "method": {"name": "r²SCAN", "program": "dft", "known_error": "In our tests on 74 crystals, none a known magnet or with a U, 83 quadrupole couplings lay typically 10% from the measured ones, but small ones can be far off, and in four salts with nearly degenerate d orbitals Fe's Mössbauer splittings were mostly 1.6 to 3 times too large."}, "notes": ["The gradients are for atoms at rest. Vzz is the tensor's principal value of largest size. A coupling is the size of eQVzz/h, for the isotope's tabulated quadrupole moment Q (Stone, IAEA, INDC(NDS)-0833, 2021). A site's number counts its element's sites in the structure's order.", "The gradients are those of the magnetic state, whose order, uneven filling of the orbitals or slight distortion can give a site a gradient or an asymmetry that the structure's symmetry forbids. Where it makes a site's atoms differ, the largest is given. An NQR line leaves out the hyperfine field of that order, which would split it."], "caution": "Some of these results are doubtful; see the notes after them.", "structure": {"cell": {"a": 7.632, "c": 14.283}, "sites": [["Ca", "4c", 0, 0, 0], ["Ca", "16l", 0.1723, 0.6723, 0.1451], ["Ge", "8h", 0.3803, 0.8803, 0], ["P", "4a", 0, 0, 0.25]], "relaxed_in": "r²SCAN", "starting_structure": "a guess, made by putting other elements into a known structure and scaling its cell"}, "values": {"sites": {"Ca1": {"Vzz_1e21_V_per_m2": 5.86, "asymmetry": 0.0, "Vzz_axis": "along c", "isotope": "43Ca", "quadrupole_coupling_size_MHz": 5.78, "highest_NQR_line_MHz": 1.24}, "Ca2": {"Vzz_1e21_V_per_m2": 0.78, "asymmetry": 0.12, "Vzz_axis": "at 43° to its shortest bond (to Ge)", "isotope": "43Ca", "quadrupole_coupling_size_MHz": 0.773, "highest_NQR_line_MHz": 0.165}, "Ge": {"Vzz_1e21_V_per_m2": 12.9, "asymmetry": 0.33, "isotope": "73Ge", "quadrupole_coupling_size_MHz": 61.0, "highest_NQR_line_MHz": 10.1}, "P": {"Vzz_1e21_V_per_m2": 0.55, "asymmetry": 0.0}}}, "ground_state": {"method": "r²SCAN", "program": "dft", "energy_above_hull_meV_per_atom": 52, "magnetic_order": "ferromagnetic", "kind_of_order_is_decided_in_this_method": false}, "notes_on_the_results": {"notes": ["At Ge and P, a coarser mesh of k-points may change the gradient by up to a quarter, or by 0.04 × 10²¹ V/m² where it is small.", "The remaining notes are on the crystal's structure and ground state.", "The magnetic order is undecided, since a rougher run with opposed spins, which are slight within the atomic spheres, ended near or below parallel spins and wasn't followed up. DFT often gives a metal weak moments that the real one lacks, so this one's may not be real."]}, "run_times": {"this_property": ["r²SCAN single point with electric field gradients, 2 runs (16 atoms, spin-polarised): 32 s (245 k-points) and 57 s (432 k-points) on 16 vCPUs (AMD EPYC)."]}}